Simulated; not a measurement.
{"formula": "La3MnO6", "space_group": "Cmc2_1", "property": "effective masses", "method": {"name": "r²SCAN+U without spin–orbit coupling or phonons, as the bare bands' conductivity masses, averaged over each edge's carriers at 300 K", "program": "The DFT code and BoltzTraP2 26.3.1"}, "notes": ["A carrier's mass is the harmonic mean over directions.", "The distance to the next band is the least at one k-point, among the states within 0.1 eV of the edge.", "A density-of-states mass is that of one band with both spins which would hold as many carriers.", "The moments are held in their order, which a real crystal may have lost at 300 K. Another order, even of nearly the same energy, can halve or double a heavy mass.", "Values are capped at 50 mₑ. A heavier mass is only rough, and the interpolation's noise can make it far too light.", "These masses can depend strongly on the U, and with the same U two codes differed by a quarter in one of our tests. Real carriers in such a crystal may hop as small polarons, which are left out.", "Coordinates of k are in the reciprocal axes of the conventional cell.", "The remaining notes are on the crystal's structure and ground state.", "In our tests on oxides, the gap in r²SCAN with a U missed measured ones by 0.5 eV on average, and was about as often too wide as too narrow.", "r²SCAN+U can choose the wrong magnetic order, or give one to a crystal that really has none."], "caution": "Some of these results are doubtful; see the notes after them.", "values": {"electron_mass_mₑ": 16, "electron_masses_by_direction_mₑ": {"along c": 9.1, "along b": 15, "along a": "over 50"}, "electron_density_of_states_mass_mₑ": 11, "effective_density_of_conduction_states_at_300_K_per_cm3": 8.9e+20, "conduction_bottom_at": "zone-boundary point k = (0.5, 0.5, 0)", "distance_to_the_next_conduction_band_of_its_spin_eV": 0.04, "distance_to_the_conduction_bottom_of_the_other_spin_eV": 2.03, "hole_mass_mₑ": 23, "hole_masses_by_direction_mₑ": {"along c": 11, "along b": 31, "along a": "over 50"}, "hole_density_of_states_mass_mₑ": 9.9, "effective_density_of_valence_states_at_300_K_per_cm3": 7.9e+20, "valence_top_at": "zone-boundary point k = (0, 1, 0)", "distance_to_the_next_valence_band_of_its_spin_eV": 0.0, "distance_to_the_valence_top_of_the_other_spin_eV": 1.1}, "structure": {"cell": {"a": 9.507, "b": 11.722, "c": 5.722}, "sites": [["La", "4a", 0, 0.1054, 0], ["La", "8b", 0.199, 0.3882, 0.0379], ["Mn", "4a", 0, 0.3223, 0.5704], ["O", "4a", 0, 0.2832, 0.2483], ["O", "4a", 0, 0.4515, 0.7546], ["O", "8b", 0.1543, 0.2472, 0.7309], ["O", "8b", 0.1572, 0.0102, 0.2717]], "relaxed_in": "r²SCAN+U (U = 1.7 eV on Mn)", "starting_structure": "a calculated one from the Open Quantum Materials Database"}, "ground_state": {"method": "r²SCAN+U", "program": "dft", "energy_above_hull_meV_per_atom": 84, "magnetic_order": "ferromagnetic", "kind_of_order_is_decided_in_this_method": false}, "notes_on_the_results": {"notes": ["Electrons, whose edge lies at the zone-boundary point k = (0.5, 0.5, 0): 9.14 mₑ along c, 14.9 along b and 91 along a, with a harmonic mean of 16.0. Their density-of-states mass, that of one band with both spins which would hold as many carriers as all their valleys do, is 10.8 mₑ. At the edge's own wavevector, the next band of its spin lies 0.45 eV higher. Among the states within 0.1 eV of the edge, that vertical distance falls to about 0.04 eV. The other spin's edge lies about 2.03 eV higher.", "Holes, whose edge lies at the zone-boundary point k = (0, 1, 0): 11.3 mₑ along c, 31.2 along b and 84 along a, with a harmonic mean of 22.7. Their density-of-states mass, that of one band with both spins which would hold as many carriers as all their valleys do, is 9.93 mₑ. At the edge's own wavevector, the next band of its spin lies 0.05 eV lower. Among the states within 0.1 eV of the edge, that vertical distance falls to zero. The other spin's edge lies about 1.10 eV lower.", "HSE06 puts the conduction bottom near k = (0.02, 0.57, 0), so the electrons' masses may differ from these.", "The gap of these bands, 0.97 eV, is well under HSE06's, 2.25, but HSE06 can overstate the gaps of such compounds, so either may be the nearer.", "The remaining notes are on the crystal's structure and ground state.", "The magnetic order is undecided, since the lowest states are too close to rank with confidence.", "The gap depends on the order: in r²SCAN+U and on the same k-points, another state, with opposed spins and no net moment, has a gap that is 0.15 eV wider."], "on_the_method": {"known_error": "We have no test on magnets or on bands as narrow as its electrons' and holes', whose masses depend strongly on the functional and the U, and whose real carriers often hop as small polarons."}}, "run_times": {"this_property": ["r²SCAN+U single point with band energies, 6 runs (20 atoms, 120 k-points, spin-polarised): from 24 s (bands at 2 k-points) to 2.4 min (bands at 320 k-points) on 16 vCPUs (AMD EPYC), summing to 8.4 min.", "BoltzTraP2, band interpolation and Boltzmann transport (20 atoms, 6 bands, 361 irreducible k-points): 4 s on 4 vCPUs (Intel Xeon).", "Together these used 2.2 vCPU-hours."]}}